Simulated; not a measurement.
{"series": "Responses to fields and strains: Hf0.5Zr0.5O2 with n Ca on cation sites and n W on cation sites, in a cell of 32 formula units, stress-free", "what_changes": "the number n", "about": "These values are gathered from the members' own records, and the series may have further members that aren't given here. A pair of members is compared in the methods that have both. The methods disagree on it if two put it in opposite orders, each by more than any stated margin, and it's otherwise too close to tell if one is within that margin. Signs are counted likewise. A percentage is null where the mean size is within the margin. Agreement between methods doesn't show that they're right.", "quantities": [{"quantity": "the polar phase's mean static permittivity", "methods_and_checks": ["DFT, for one domain at 0 K, from structures that the learned potential PET-MAD proposed. Each functional has its own relaxations. Against measurements, the static permittivity of stress-free cells in r²SCAN+rVV10 had errors of −31 to +145% (8 values) in HfO2 and its alloys and −11 to +27% (6 values) in ZrO2 and its alloys."], "members": [{"member": "n = 0 (Hf16Zr16O64)", "r²SCAN+rVV10": 22.9, "r²SCAN": 23.6, "PBEsol": 24.2, "LDA": 22.7, "HSE06": 22.7}, {"member": "n = 1 (Hf15Zr15CaWO64)", "r²SCAN+rVV10": 23.6, "r²SCAN": 24.6, "PBEsol": 25.0, "LDA": 23.3, "HSE06": 23.8}, {"member": "n = 2 (Hf14Zr14Ca2W2O64)", "r²SCAN+rVV10": 24.4, "r²SCAN": 25.4, "PBEsol": 25.8, "LDA": 23.9, "HSE06": 24.6}], "agreement": {"margin": 0.2, "all methods": {"on_each_member's_sign": {"agree": 3, "disagree": 0}, "on_each_pair's_order": {"agree": 3, "disagree": 0}}, "r²SCAN against r²SCAN+rVV10": {"on_each_member's_sign": {"agree": 3, "disagree": 0}, "on_each_pair's_order": {"agree": 3, "disagree": 0}, "mean_difference": 0.9, "mean_absolute_difference_as_percent_of_the_mean_size": 3.8, "mean_absolute_difference_in_changes_between_members_as_percent_of_their_mean_size": 20.0}, "PBEsol against r²SCAN+rVV10": {"on_each_member's_sign": {"agree": 3, "disagree": 0}, "on_each_pair's_order": {"agree": 3, "disagree": 0}, "mean_difference": 1.37, "mean_absolute_difference_as_percent_of_the_mean_size": 5.8, "mean_absolute_difference_in_changes_between_members_as_percent_of_their_mean_size": 6.7}, "LDA against r²SCAN+rVV10": {"on_each_member's_sign": {"agree": 3, "disagree": 0}, "on_each_pair's_order": {"agree": 3, "disagree": 0}, "mean_difference": -0.333, "mean_absolute_difference_as_percent_of_the_mean_size": 1.4, "mean_absolute_difference_in_changes_between_members_as_percent_of_their_mean_size": 20.0}, "HSE06 against r²SCAN+rVV10": {"on_each_member's_sign": {"agree": 3, "disagree": 0}, "on_each_pair's_order": {"agree": 3, "disagree": 0}, "mean_difference": 0.0667, "mean_absolute_difference_as_percent_of_the_mean_size": 0.8, "mean_absolute_difference_in_changes_between_members_as_percent_of_their_mean_size": 26.7}}}, {"quantity": "the polar phase's e33, in C/m²", "methods_and_checks": ["DFT, for one domain at 0 K, from structures that the learned potential PET-MAD proposed. Each functional has its own relaxations. Signs are for an axis along the polarisation, as counted from the fluorite structure. This quantity wasn't checked against measurements in HfO2 or ZrO2."], "members": [{"member": "n = 0 (Hf16Zr16O64)", "r²SCAN+rVV10": -1.52, "r²SCAN": -1.37, "PBEsol": -1.44, "LDA": -1.61, "HSE06": -1.35}, {"member": "n = 1 (Hf15Zr15CaWO64)", "r²SCAN+rVV10": -1.6, "r²SCAN": -1.54, "PBEsol": -1.49, "LDA": -1.63, "HSE06": -1.52}, {"member": "n = 2 (Hf14Zr14Ca2W2O64)", "r²SCAN+rVV10": -1.61, "r²SCAN": -1.54, "PBEsol": -1.48, "LDA": -1.62, "HSE06": -1.5}], "agreement": {"margin": 0.015, "all methods": {"on_each_member's_sign": {"agree": 3, "disagree": 0}, "on_each_pair's_order": {"agree": 1, "disagree": 0, "too_close_to_tell": 2}}, "r²SCAN against r²SCAN+rVV10": {"on_each_member's_sign": {"agree": 3, "disagree": 0}, "on_each_pair's_order": {"agree": 2, "disagree": 0, "too_close_to_tell": 1}, "mean_difference": 0.0933, "mean_absolute_difference_as_percent_of_the_mean_size": 5.9, "mean_absolute_difference_in_changes_between_members_as_percent_of_their_mean_size": 100.0}, "PBEsol against r²SCAN+rVV10": {"on_each_member's_sign": {"agree": 3, "disagree": 0}, "on_each_pair's_order": {"agree": 2, "disagree": 0, "too_close_to_tell": 1}, "mean_difference": 0.107, "mean_absolute_difference_as_percent_of_the_mean_size": 6.8, "mean_absolute_difference_in_changes_between_members_as_percent_of_their_mean_size": 55.6}, "LDA against r²SCAN+rVV10": {"on_each_member's_sign": {"agree": 3, "disagree": 0}, "on_each_pair's_order": {"agree": 1, "disagree": 0, "too_close_to_tell": 2}, "mean_difference": -0.0433, "mean_absolute_difference_as_percent_of_the_mean_size": 2.7, "mean_absolute_difference_in_changes_between_members_as_percent_of_their_mean_size": 88.9}, "HSE06 against r²SCAN+rVV10": {"on_each_member's_sign": {"agree": 3, "disagree": 0}, "on_each_pair's_order": {"agree": 2, "disagree": 0, "too_close_to_tell": 1}, "mean_difference": 0.12, "mean_absolute_difference_as_percent_of_the_mean_size": 7.6, "mean_absolute_difference_in_changes_between_members_as_percent_of_their_mean_size": 100.0}}}, {"quantity": "the polar phase's d33 with its plane clamped, in pm/V", "methods_and_checks": ["DFT, for one domain at 0 K, from structures that the learned potential PET-MAD proposed. Each functional has its own relaxations. Signs are for an axis along the polarisation, as counted from the fluorite structure. This quantity wasn't checked against measurements in HfO2 or ZrO2."], "members": [{"member": "n = 0 (Hf16Zr16O64)", "r²SCAN+rVV10": -3.88, "r²SCAN": -3.48, "PBEsol": -3.82, "LDA": -4.16, "HSE06": -3.32}, {"member": "n = 1 (Hf15Zr15CaWO64)", "r²SCAN+rVV10": -4.29, "r²SCAN": -4.12, "PBEsol": -4.14, "LDA": -4.39, "HSE06": -3.98}, {"member": "n = 2 (Hf14Zr14Ca2W2O64)", "r²SCAN+rVV10": -4.49, "r²SCAN": -4.28, "PBEsol": -4.28, "LDA": -4.52, "HSE06": -4.06}], "agreement": {"margin": 0.05, "all methods": {"on_each_member's_sign": {"agree": 3, "disagree": 0}, "on_each_pair's_order": {"agree": 3, "disagree": 0}}, "r²SCAN against r²SCAN+rVV10": {"on_each_member's_sign": {"agree": 3, "disagree": 0}, "on_each_pair's_order": {"agree": 3, "disagree": 0}, "mean_difference": 0.26, "mean_absolute_difference_as_percent_of_the_mean_size": 6.2, "mean_absolute_difference_in_changes_between_members_as_percent_of_their_mean_size": 37.7}, "PBEsol against r²SCAN+rVV10": {"on_each_member's_sign": {"agree": 3, "disagree": 0}, "on_each_pair's_order": {"agree": 3, "disagree": 0}, "mean_difference": 0.14, "mean_absolute_difference_as_percent_of_the_mean_size": 3.3, "mean_absolute_difference_in_changes_between_members_as_percent_of_their_mean_size": 24.6}, "LDA against r²SCAN+rVV10": {"on_each_member's_sign": {"agree": 3, "disagree": 0}, "on_each_pair's_order": {"agree": 3, "disagree": 0}, "mean_difference": -0.137, "mean_absolute_difference_as_percent_of_the_mean_size": 3.2, "mean_absolute_difference_in_changes_between_members_as_percent_of_their_mean_size": 41.0}, "HSE06 against r²SCAN+rVV10": {"on_each_member's_sign": {"agree": 3, "disagree": 0}, "on_each_pair's_order": {"agree": 3, "disagree": 0}, "mean_difference": 0.433, "mean_absolute_difference_as_percent_of_the_mean_size": 10.3, "mean_absolute_difference_in_changes_between_members_as_percent_of_their_mean_size": 41.0}}}, {"quantity": "the tetragonal phase's mean static permittivity", "methods_and_checks": ["DFT, for one domain at 0 K, from structures that the learned potential PET-MAD proposed. Each functional has its own relaxations. Against measurements, the static permittivity of stress-free cells in r²SCAN+rVV10 had errors of −31 to +145% (8 values) in HfO2 and its alloys and −11 to +27% (6 values) in ZrO2 and its alloys."], "members": [{"member": "n = 0 (Hf16Zr16O64)", "r²SCAN+rVV10": 60.2, "r²SCAN": 77.3, "PBEsol": 63.4, "LDA": 46.2, "HSE06": 62.9}, {"member": "n = 1 (Hf15Zr15CaWO64)", "note": "Its own record lists a doubt. The tetragonal phase's ions don't respond linearly to fields of ±1 MV/cm in r²SCAN+rVV10, so its linear values may hold only for much smaller ones.", "r²SCAN+rVV10": 52.7, "PBEsol": 53.5, "LDA": 46.4}, {"member": "n = 2 (Hf14Zr14Ca2W2O64)", "note": "In every method the tetragonal cell has distorted with the cell's own period, and only 54 to 75% of the Hf and Zr that could have eight bonds keep them. That can halve its permittivity.", "r²SCAN+rVV10": 39.5, "r²SCAN": 44.9, "PBEsol": 41.5, "LDA": 36.1, "HSE06": 44.1}], "agreement": {"margin": 0.5, "all methods": {"on_each_member's_sign": {"agree": 3, "disagree": 0}, "on_each_pair's_order": {"agree": 2, "disagree": 0, "too_close_to_tell": 1}}, "PBEsol against r²SCAN+rVV10": {"on_each_member's_sign": {"agree": 3, "disagree": 0}, "on_each_pair's_order": {"agree": 3, "disagree": 0}, "mean_difference": 2.0, "mean_absolute_difference_as_percent_of_the_mean_size": 3.9, "mean_absolute_difference_in_changes_between_members_as_percent_of_their_mean_size": 11.6}, "LDA against r²SCAN+rVV10": {"on_each_member's_sign": {"agree": 3, "disagree": 0}, "on_each_pair's_order": {"agree": 2, "disagree": 0, "too_close_to_tell": 1}, "mean_difference": -7.9, "mean_absolute_difference_as_percent_of_the_mean_size": 15.6, "mean_absolute_difference_in_changes_between_members_as_percent_of_their_mean_size": 51.2}, "r²SCAN against r²SCAN+rVV10": {"on_each_member's_sign": {"agree": 2, "disagree": 0}, "on_each_pair's_order": {"agree": 1, "disagree": 0}, "mean_difference": 11.2, "mean_absolute_difference_as_percent_of_the_mean_size": 22.6, "mean_absolute_difference_in_changes_between_members_as_percent_of_their_mean_size": 56.5}, "HSE06 against r²SCAN+rVV10": {"on_each_member's_sign": {"agree": 2, "disagree": 0}, "on_each_pair's_order": {"agree": 1, "disagree": 0}, "mean_difference": 3.65, "mean_absolute_difference_as_percent_of_the_mean_size": 7.3, "mean_absolute_difference_in_changes_between_members_as_percent_of_their_mean_size": 9.2}}}, {"quantity": "the monoclinic phase's mean static permittivity", "methods_and_checks": ["DFT, for one domain at 0 K, from structures that the learned potential PET-MAD proposed. Each functional has its own relaxations. Against measurements, the static permittivity of stress-free cells in r²SCAN+rVV10 had errors of −31 to +145% (8 values) in HfO2 and its alloys and −11 to +27% (6 values) in ZrO2 and its alloys."], "members": [{"member": "n = 0 (Hf16Zr16O64)", "r²SCAN+rVV10": 18.5, "r²SCAN": 18.8, "PBEsol": 19.4, "LDA": 18.5, "HSE06": 18.1}, {"member": "n = 1 (Hf15Zr15CaWO64)", "r²SCAN+rVV10": 19.1, "r²SCAN": 19.5, "PBEsol": 20.0, "LDA": 19.0, "HSE06": 18.7}, {"member": "n = 2 (Hf14Zr14Ca2W2O64)", "r²SCAN+rVV10": 19.7, "r²SCAN": 20.3, "PBEsol": 20.7, "LDA": 19.5, "HSE06": 19.7}], "agreement": {"margin": 0.2, "all methods": {"on_each_member's_sign": {"agree": 3, "disagree": 0}, "on_each_pair's_order": {"agree": 3, "disagree": 0}}, "r²SCAN against r²SCAN+rVV10": {"on_each_member's_sign": {"agree": 3, "disagree": 0}, "on_each_pair's_order": {"agree": 3, "disagree": 0}, "mean_difference": 0.433, "mean_absolute_difference_as_percent_of_the_mean_size": 2.3, "mean_absolute_difference_in_changes_between_members_as_percent_of_their_mean_size": 25.0}, "PBEsol against r²SCAN+rVV10": {"on_each_member's_sign": {"agree": 3, "disagree": 0}, "on_each_pair's_order": {"agree": 3, "disagree": 0}, "mean_difference": 0.933, "mean_absolute_difference_as_percent_of_the_mean_size": 4.9, "mean_absolute_difference_in_changes_between_members_as_percent_of_their_mean_size": 8.3}, "LDA against r²SCAN+rVV10": {"on_each_member's_sign": {"agree": 3, "disagree": 0}, "on_each_pair's_order": {"agree": 3, "disagree": 0}, "mean_difference": -0.1, "mean_absolute_difference_as_percent_of_the_mean_size": 0.5, "mean_absolute_difference_in_changes_between_members_as_percent_of_their_mean_size": 16.7}, "HSE06 against r²SCAN+rVV10": {"on_each_member's_sign": {"agree": 3, "disagree": 0}, "on_each_pair's_order": {"agree": 3, "disagree": 0}, "mean_difference": -0.267, "mean_absolute_difference_as_percent_of_the_mean_size": 1.4, "mean_absolute_difference_in_changes_between_members_as_percent_of_their_mean_size": 33.3}}}]}